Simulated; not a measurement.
{"formula": "C8H15F3N4O4", "space_group": "P2_1", "property": "electric field gradients and quadrupole couplings", "method": {"name": "r²SCAN+rVV10", "program": "dft", "known_error": "In our tests on 74 crystals, 83 quadrupole couplings of various elements lay typically 10% from the measured ones, and within 25% four times in five, though small ones can be far off."}, "notes": ["The gradients are for atoms at rest. Vzz is the tensor's principal value of largest size. A coupling is the size of eQVzz/h, for the isotope's tabulated quadrupole moment Q (Stone, IAEA, INDC(NDS)-0833, 2021). A site's number counts its element's sites in the structure's order.", "Our tests had no ²H, and no ¹⁴N in a molecule. Where water or a CH₃, NH₃ or NH₄ group turns, a measured coupling is an average, and can be far smaller.", "The remaining notes are on the crystal's structure and ground state.", "In a crystal of molecules, the gap in r²SCAN+rVV10 was typically 35 to 45% narrower than by G₀W₀ in our tests."], "values": {"sites": {"C1": {"Vzz_1e21_V_per_m2": 3.12, "asymmetry": 0.31}, "C2": {"Vzz_1e21_V_per_m2": -0.71, "asymmetry": 0.58}, "C3": {"Vzz_1e21_V_per_m2": 2.63, "asymmetry": 0.08}, "C4": {"Vzz_1e21_V_per_m2": 1.01, "asymmetry": 0.63}, "C5": {"Vzz_1e21_V_per_m2": 3.42, "asymmetry": 0.09}, "C6": {"Vzz_1e21_V_per_m2": 3.17, "asymmetry": 0.1}, "C7": {"Vzz_1e21_V_per_m2": 3.88, "asymmetry": 0.22}, "C8": {"Vzz_1e21_V_per_m2": -4.47, "asymmetry": 0.02}, "H1": {"Vzz_1e21_V_per_m2": 2.69, "asymmetry": 0.07, "isotope": "2H", "quadrupole_coupling_size_MHz": 0.186, "highest_NQR_line_MHz": 0.143}, "H2": {"Vzz_1e21_V_per_m2": 3.2, "asymmetry": 0.19, "isotope": "2H", "quadrupole_coupling_size_MHz": 0.221, "highest_NQR_line_MHz": 0.176}, "H3": {"Vzz_1e21_V_per_m2": 2.69, "asymmetry": 0.03, "isotope": "2H", "quadrupole_coupling_size_MHz": 0.186, "highest_NQR_line_MHz": 0.141}, "H4": {"Vzz_1e21_V_per_m2": 2.69, "asymmetry": 0.07, "isotope": "2H", "quadrupole_coupling_size_MHz": 0.186, "highest_NQR_line_MHz": 0.143}, "H5": {"Vzz_1e21_V_per_m2": 2.97, "asymmetry": 0.22, "isotope": "2H", "quadrupole_coupling_size_MHz": 0.205, "highest_NQR_line_MHz": 0.165}, "H6": {"Vzz_1e21_V_per_m2": 2.75, "asymmetry": 0.02, "isotope": "2H", "quadrupole_coupling_size_MHz": 0.19, "highest_NQR_line_MHz": 0.144}, "H7": {"Vzz_1e21_V_per_m2": 3.1, "asymmetry": 0.22, "isotope": "2H", "quadrupole_coupling_size_MHz": 0.214, "highest_NQR_line_MHz": 0.173}, "H8": {"Vzz_1e21_V_per_m2": 2.65, "asymmetry": 0.06, "isotope": "2H", "quadrupole_coupling_size_MHz": 0.183, "highest_NQR_line_MHz": 0.14}, "H9": {"Vzz_1e21_V_per_m2": 2.67, "asymmetry": 0.07, "isotope": "2H", "quadrupole_coupling_size_MHz": 0.185, "highest_NQR_line_MHz": 0.142}, "H10": {"Vzz_1e21_V_per_m2": 2.7, "asymmetry": 0.04, "isotope": "2H", "quadrupole_coupling_size_MHz": 0.186, "highest_NQR_line_MHz": 0.142}, "H11": {"Vzz_1e21_V_per_m2": 2.9, "asymmetry": 0.22, "isotope": "2H", "quadrupole_coupling_size_MHz": 0.2, "highest_NQR_line_MHz": 0.161}, "H12": {"Vzz_1e21_V_per_m2": 3.39, "asymmetry": 0.16, "isotope": "2H", "quadrupole_coupling_size_MHz": 0.234, "highest_NQR_line_MHz": 0.185}, "H13": {"Vzz_1e21_V_per_m2": 2.4, "asymmetry": 0.02, "isotope": "2H", "quadrupole_coupling_size_MHz": 0.166, "highest_NQR_line_MHz": 0.125}, "H14": {"Vzz_1e21_V_per_m2": 2.63, "asymmetry": 0.06, "isotope": "2H", "quadrupole_coupling_size_MHz": 0.182, "highest_NQR_line_MHz": 0.139}, "H15": {"Vzz_1e21_V_per_m2": 2.74, "asymmetry": 0.04, "isotope": "2H", "quadrupole_coupling_size_MHz": 0.189, "highest_NQR_line_MHz": 0.144}, "O1": {"Vzz_1e21_V_per_m2": -12.5, "asymmetry": 0.54, "isotope": "17O", "quadrupole_coupling_size_MHz": 7.75, "highest_NQR_line_MHz": 2.21}, "O2": {"Vzz_1e21_V_per_m2": -12.5, "asymmetry": 0.53, "isotope": "17O", "quadrupole_coupling_size_MHz": 7.76, "highest_NQR_line_MHz": 2.22}, "O3": {"Vzz_1e21_V_per_m2": -12.8, "asymmetry": 0.47, "isotope": "17O", "quadrupole_coupling_size_MHz": 7.9, "highest_NQR_line_MHz": 2.28}, "O4": {"Vzz_1e21_V_per_m2": -13.4, "asymmetry": 0.44, "isotope": "17O", "quadrupole_coupling_size_MHz": 8.27, "highest_NQR_line_MHz": 2.4}, "N1": {"Vzz_1e21_V_per_m2": -7.51, "asymmetry": 0.43, "Vzz_axis": "at 86° to the line to its nearest atom, an H", "isotope": "14N", "quadrupole_coupling_size_MHz": 3.71, "highest_NQR_line_MHz": 3.19}, "N2": {"Vzz_1e21_V_per_m2": -8.71, "asymmetry": 0.34, "Vzz_axis": "at 84° to the line to its nearest atom, an H", "isotope": "14N", "quadrupole_coupling_size_MHz": 4.31, "highest_NQR_line_MHz": 3.6}, "N3": {"Vzz_1e21_V_per_m2": -7.78, "asymmetry": 0.44, "Vzz_axis": "at 85° to the line to its nearest atom, an H", "isotope": "14N", "quadrupole_coupling_size_MHz": 3.85, "highest_NQR_line_MHz": 3.31}, "N4": {"Vzz_1e21_V_per_m2": 2.43, "asymmetry": 0.3, "Vzz_axis": "towards a neighbouring C", "isotope": "14N", "quadrupole_coupling_size_MHz": 1.2, "highest_NQR_line_MHz": 0.991}, "F1": {"Vzz_1e21_V_per_m2": 27.2, "asymmetry": 0.03}, "F2": {"Vzz_1e21_V_per_m2": 27.3, "asymmetry": 0.02}, "F3": {"Vzz_1e21_V_per_m2": 27.2, "asymmetry": 0.04}}}, "structure": {"cell": {"a": 10.472, "b": 5.642, "c": 10.346, "beta": 105.54}, "sites": [["C", "2a", 0.0006, 0.0005, 0.2526], ["C", "2a", 0.0797, 0.8998, 0.161], ["C", "2a", 0.1633, 0.2003, 0.7236], ["C", "2a", 0.214, 0.0224, 0.1905], ["C", "2a", 0.2846, 0, 0.0801], ["C", "2a", 0.3034, 0.6327, 0.565], ["C", "2a", 0.3369, 0.7526, 0.0634], ["C", "2a", 0.3588, 0.4418, 0.4862], ["H", "2a", -0.0108, 0.1918, 0.2373], ["H", "2a", 0.0231, 0.6175, 0.3968], ["H", "2a", 0.0236, 0.9305, 0.0566], ["H", "2a", 0.0535, 0.974, 0.3578], ["H", "2a", 0.1086, 0.9335, 0.5907], ["H", "2a", 0.0919, 0.7082, 0.1744], ["H", "2a", 0.1982, 0.4691, 0.8571], ["H", "2a", 0.1992, 0.2125, 0.2029], ["H", "2a", 0.216, 0.049, 0.9842], ["H", "2a", 0.2785, 0.9592, 0.2856], ["H", "2a", 0.3142, -0.0328, 0.7271], ["H", "2a", 0.3631, 0.2326, 0.809], ["H", "2a", 0.3552, 0.3436, 0.0915], ["H", "2a", 0.4526, 0.1525, 0.0391], ["H", "2a", 0.4596, 0.1565, 0.2004], ["O", "2a", 0.1895, 0.704, 0.5076], ["O", "2a", 0.252, 0.59, 0.0306], ["O", "2a", 0.3757, 0.6908, 0.6768], ["O", "2a", 0.4595, 0.7277, 0.0829], ["N", "2a", 0.0739, 0.0706, 0.6364], ["N", "2a", 0.132, 0.403, 0.7739], ["N", "2a", 0.2878, 0.122, 0.7649], ["N", "2a", 0.3953, 0.1733, 0.1058], ["F", "2a", 0.2896, 0.2384, 0.4804], ["F", "2a", 0.3476, 0.5087, 0.3586], ["F", "2a", 0.4864, 0.3918, 0.5429]], "relaxed_in": "r²SCAN+rVV10", "starting_structure": "a measured one from the Crystallography Open Database"}, "ground_state": {"method": "r²SCAN+rVV10", "program": "dft", "energy_above_hull_meV_per_atom": 174, "magnetic_order": "none"}, "notes_on_the_results": {"notes": ["By Löwdin's projections, N1's p orbital along the axis of Vzz holds 1.67 electrons, and the two across it 1.29 each on average; N2's p orbital along the axis of Vzz holds 1.64 electrons, and the two across it 1.23 each on average; N3's p orbital along the axis of Vzz holds 1.68 electrons, and the two across it 1.29 each on average. These counts move charge from anions to cations, so they compare only between sites with like neighbours, and to about 0.03 electron. In our tests such counts followed large changes of a gradient, but not always those of about 10%.", "The remaining notes are on the crystal's structure and ground state.", "Its volume ends 6% smaller than in the measured structure from which it began. The calculation leaves out thermal and zero-point expansion."]}, "run_times": {"this_property": ["r²SCAN+rVV10 single point with electric field gradients (68 atoms, 72 k-points): 52 s on 16 vCPUs (Intel Xeon).", "r²SCAN+rVV10 single point (68 atoms, 72 k-points): 86 s on 16 vCPUs (Intel Xeon).", "Together these used 37 vCPU-minutes."]}}